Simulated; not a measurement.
{"formula": "C4H8Cl2CoO2", "space_group": "C2/c", "property": "band gap and magnetic moments under pressure", "method": {"name": "r²SCAN+rVV10, from cells of slightly less and more volume with the shape and atoms relaxed, at 0 K", "program": "dft", "known_error": "In our tests of r²SCAN on nine mostly stiff crystals without moments, the gap's dE/d ln V was on average 1.0 eV from the measured one and its dE/dP 7 meV per GPa, though a soft crystal's error per GPa can be many times that, and those tests say nothing of a magnet's slopes."}, "notes": ["The remaining notes are on the crystal's structure and ground state.", "Without a U, the gap in r²SCAN+rVV10 of a compound with moments on an open d shell can be several times too narrow.", "r²SCAN+rVV10 can choose the wrong magnetic order, or give one to a crystal that really has none."], "caution": "Some of these results are doubtful; see the notes after them.", "structure": {"cell": {"a": 8.14, "b": 13.801, "c": 6.37, "beta": 103.77}, "sites": [["Co", "4e", 0, 0.0543, 0.25], ["H", "8f", 0.0495, 0.2467, 0.0378], ["H", "8f", 0.1128, 0.2165, 0.695], ["H", "8f", 0.1267, 0.3922, 0.6164], ["H", "8f", 0.1461, 0.3663, 0.3495], ["C", "8f", 0.0866, 0.2425, 0.5282], ["C", "8f", 0.1697, 0.3389, 0.5154], ["O", "8f", 0.1504, 0.1712, 0.4025], ["Cl", "8f", 0.1772, 0.0589, 0.9861]], "relaxed_in": "r²SCAN+rVV10", "starting_structure": "a measured one from the Crystallography Open Database"}, "values": {"gap_slope_with_pressure_meV_per_GPa": -29.1, "gap_slope_with_log_volume_eV": 0.5, "least_direct_gap_slope_with_log_volume_eV": 0.5, "log_moment_slope_with_log_volume": -0.01, "hydrostatic_bulk_modulus_GPa": 17.2}, "ground_state": {"method": "r²SCAN+rVV10", "program": "dft", "energy_above_hull_meV_per_atom": 171, "band_gap_eV": 1.63, "magnetic_order": "ferromagnetic", "kind_of_order_is_decided_in_this_method": false}, "notes_on_the_results": {"notes": ["With 2% less and more volume (steps of 0.02 in ln V), and the shape and atoms relaxed, in the same magnetic order, the pressure changes by +0.37 and −0.32 GPa, which is a bulk modulus of 17.2 GPa. Each 1% of volume changes a by 0.79%, b by 0.10% and c by 0.13%, and the angles too.", "The r²SCAN+rVV10 gap changes by −10 meV when squeezed and by +10 meV when stretched, so dE/d ln V is 0.50 eV and dE/dP is −29.1 meV per GPa.", "The least direct gap changes by −10 meV when squeezed and by +10 meV when stretched, so its dE/d ln V is 0.50 eV and its dE/dP is −29.2 meV per GPa.", "The integral of the spin density's size, which is 0.18 μB per atom, changes by +0.02% when squeezed and by −0.02% when stretched, so d ln m/d ln V is −0.01. The net moment doesn't change.", "A slope of under 1 eV in the volume is within the method's error, so even its sign is unsure.", "The remaining notes are on the crystal's structure and ground state.", "The magnetic order is undecided, since the lowest states are too close to rank with confidence."]}, "run_times": {"this_property": ["r²SCAN+rVV10 relaxation in a fixed cell, 7 runs (34 atoms, 128 k-points, spin-polarised): from 44 s (2 steps) to 88 s (7 steps) on 16 vCPUs (AMD EPYC), summing to 7.7 min.", "r²SCAN+rVV10 single point with band energies, 3 runs (34 atoms, 128 k-points, bands at 50 k-points, spin-polarised): 24 to 35 s each on 16 vCPUs (AMD EPYC), summing to 89 s.", "Together these used 2.4 vCPU-hours."]}}